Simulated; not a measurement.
{"material": "amorphous SiO₂/largely crystalline HfO₂ with an oxide layer of 75% La and 25% Dy", "family": "dipole layers between amorphous silica and largely crystalline hafnia", "design": {"dopant": "La", "codopant": "Dy", "share": 25}, "added_cations_1e14_per_cm2": {"Dy": 1.81, "La": 5.44}, "method": "Learned potentials made this structure. NEP89 quenched the two films, and PET-MAD relaxed them, and then, with every mass set to 25 u, melted the middle of the stack at 5000 K, held it at 3200 K for 4.5 ps, cooled it to 1400 K in 9 ps and then to 100 K, and relaxed it. r²SCAN in our DFT code at 500 eV (PAW, Γ point, dipole correction) then relaxed it for up to 12 steps, towards 0.12 eV/Å. Atoms tagged 0 stayed where the potentials put them, and those tagged 2 moved as one body. The undoped stacks' and crystalline oxides' values were calculated beforehand in our DFT code, with the same PAW files. A threshold shift is the vacuum step of a blank, which is the same stack with a layer of HfO₂, less this stack's. The learned potential is poor for open 4f shells, so it melted Y in place of Dy, and only the DFT relaxation tells the two apart. There Dy is trivalent, with its 4f electrons held in the core, so their levels are left out of the gap.", "check_against_measurements": "This method missed its check: for six elements, differences between mean shifts were 0.32 V off, where 0.25 was allowed and predicting no change gives 0.44. That supports a large change's direction, and not its size. The other quantities are unchecked. Measured with Dy alone, in other stacks: about −0.25 V from a 1 nm cap, of which an unknown share reached the interface (Van Elshocht et al., Journal of Vacuum Science and Technology B 27, 209, 2009).", "limits": "There is no silicon channel, gate metal or fixed charge, and the layer was put at the interface by hand. The potentials have no explicit long-range electrostatics. PET-MAD's energies favour large dipoles more than r²SCAN's do, so it probably exaggerates differences between layers. The slab's free faces can set its gap. The melt's height is fixed by an assumed volume for each oxide, which the added thickness mostly repeats.", "note": "This is one small glass. Its step scatters from glass to glass by 0.6 to 1.2 V, depending on the layer, so only the mean of many is a prediction. A state's shares are as our DFT code divides it among the atoms, and another division would give other shares.", "caution": "Some of these results are doubtful; see the notes after them.", "zero_of_the_shifts": "The blank only adds HfO₂ to HfO₂, which should shift nothing, yet its vacuum step lies 0.26 ± 0.05 V from that of the stack with no layer, for an unknown cause. So the zero of these shifts is unsure by about that much, and those from the blank were mostly more negative than the measured ones.", "threshold_shift_of_all_cells_V": {"mean": -0.62, "standard_error": 0.06, "cells": 127, "mean_from_the_stack_with_no_layer": -0.359}, "r2SCAN": {"vacuum_step_hafnia_less_silica_eV": -1.558, "slab_gap_eV": 3.427, "highest_filled_state_shares": {"O": 0.92, "Si": 0.01, "Hf": 0.02, "La": 0.04, "Dy": 0.01}, "lowest_empty_state_shares": {"O": 0.41, "Si": 0.0, "Hf": 0.59, "La": 0.0, "Dy": 0.0}, "threshold_shift_V": 0.81, "largest_force_left_eV_per_angstrom": 0.098, "dopants": {"Dy": {"effective_coordination_number": 5.31, "oxygen_bond_angstrom": 2.244, "share_of_its_oxygens_on_Si": 0.55, "share_of_its_oxygens_on_Hf": 0.55}, "La": {"effective_coordination_number": 4.78, "oxygen_bond_angstrom": 2.385, "share_of_its_oxygens_on_Si": 0.57, "share_of_its_oxygens_on_Hf": 0.35}}, "Si_O_Si_bridges": 41, "oxygens_on_one_Si": 14, "O_O_bonds": 0}, "structure_from_the_learned_potentials": {"cell_angstrom": [10.5, 10.5, 29.0], "elements": "O Si Si O Si Si O O O O O O O O Si Si O Si O O Si O Si O O O O O O O O O Si Si Si Si O Si O O O O O O O O O Si Si Si O O Si O Si Si Si O O Si O Si O O O O O O O O Si O O O O Hf O Hf Hf O O Hf O O Hf O O O O O O O O O Hf O O O O Hf Hf O Hf Hf Hf O O Hf O Hf O O Hf Hf Hf O Hf O Hf Hf O Hf O O O O O O O O O O O O Hf O O Hf O O Hf Hf O O La La Dy O La O Dy O O O O O O O O O La La La O", "tags": "00111101010010011110101010000111100000111001111110000100010111100000100121211221211121122222111212121221122221222221121211111112212111122221121211111111111111111111", "positions_angstrom": [[3.792, 8.636, 7.444], [7.759, 6.128, 5.711], [9.661, 1.169, 9.244], [4.581, 5.703, 12.261], [10.397, 8.832, 8.696], [10.306, 9.052, 11.56], [2.529, 9.743, 5.515], [4.108, 4.988, 9.628], [0.84, 8.974, 7.318], [9.647, 7.363, 8.715], [9.82, 1.981, 7.846], [0.315, 0.647, 5.826], [0.653, 8.937, 10.112], [5.934, 2.507, 5.42], [5.158, 8.145, 8.185], [9.984, 6.899, 15.431], [0.652, 6.922, 16.61], [3.24, 0.898, 8.9], [8.865, 5.808, 15.875], [5.305, 6.587, 7.803], [1.564, 0.189, 13.586], [7.894, 6.068, 7.322], [3.547, 5.193, 11.175], [7.062, 10.428, 5.374], [6.419, 3.259, 9.237], [6.581, 5.103, 5.262], [7.075, 1.338, 7.572], [5.059, 8.904, 5.137], [7.426, 7.683, 5.302], [5.162, 8.299, 9.77], [3.371, 8.221, 11.817], [6.22, 0.839, 10.118], [7.759, 3.58, 10.083], [0.003, 4.905, 5.85], [1.467, 10.311, 6.599], [2.9, 5.617, 5.644], [6.392, 8.9, 7.442], [5.436, 4.038, 5.728], [8.721, 3.389, 14.194], [2.935, 3.743, 11.751], [7.054, 1.392, 12.711], [0.161, 3.307, 5.696], [8.515, 2.015, 5.524], [2.099, 5.887, 10.948], [9.227, 10.201, 11.587], [0.39, 1.548, 10.179], [2.923, 2.101, 9.971], [5.944, 0.841, 11.723], [6.076, 1.724, 8.782], [7.073, 1.446, 5.954], [10.377, 5.223, 7.448], [4.625, 1.343, 8.152], [3.629, 8.592, 5.808], [8.781, 4.774, 9.428], [6.535, 8.962, 5.803], [9.963, 1.967, 6.226], [4.356, 5.309, 8.067], [2.782, 10.285, 14.522], [9.2, 5.596, 5.128], [3.153, 2.153, 11.621], [3.452, 10.158, 9.914], [4.275, 9.099, 10.907], [9.395, 10.137, 8.712], [1.372, 5.433, 5.176], [4.016, 4.548, 5.057], [2.956, 5.472, 7.269], [5.168, 4.098, 7.343], [2.117, 0.875, 7.673], [4.657, 1.832, 12.074], [3.246, 7.139, 5.236], [9.157, 5.873, 8.301], [5.334, 9.847, 11.941], [4.341, 7.417, 23.943], [0.891, 9.361, 20.184], [0.844, 10.231, 23.898], [6.102, 9.996, 19.709], [9.898, 1.41, 19.057], [0.843, 3.611, 22.408], [4.344, 8.863, 22.421], [7.985, 3.688, 20.327], [6.095, 5.026, 21.927], [2.504, 4.929, 19.68], [9.87, 9.13, 18.053], [7.777, 9.065, 20.299], [4.342, 3.61, 22.411], [0.19, 0.747, 14.265], [6.302, 3.595, 18.36], [6.095, 10.276, 21.937], [0.842, 4.977, 23.884], [7.841, 10.23, 23.898], [7.845, 4.978, 23.884], [2.593, 5.025, 21.928], [0.869, 3.664, 15.8], [2.883, 3.786, 18.038], [4.841, 6.008, 14.296], [7.84, 2.173, 23.939], [9.946, 7.52, 11.922], [7.84, 7.418, 23.942], [9.376, 8.337, 15.135], [6.092, 6.273, 23.514], [0.972, 7.886, 18.312], [4.341, 2.171, 23.942], [0.843, 8.865, 22.424], [2.812, 10.188, 19.827], [8.291, 2.554, 18.588], [2.594, 2.496, 22.126], [9.593, 7.75, 22.132], [7.843, 8.864, 22.422], [9.592, 10.277, 21.942], [6.319, 5.062, 19.822], [6.092, 7.75, 22.131], [2.592, 10.277, 21.939], [9.592, 6.272, 23.514], [9.591, 1.029, 23.523], [2.592, 6.272, 23.514], [0.641, 6.496, 19.683], [9.601, 5.204, 19.844], [0.843, 2.173, 23.938], [9.462, 10.152, 19.719], [6.092, 1.026, 23.52], [6.663, 5.213, 14.069], [9.506, 3.92, 15.977], [4.194, 1.055, 19.372], [0.178, 6.164, 14.167], [5.536, 9.321, 17.94], [7.373, 0.823, 19.096], [2.69, 6.442, 18.177], [9.592, 2.498, 22.128], [4.347, 10.229, 23.895], [7.932, 6.212, 19.756], [4.344, 4.976, 23.884], [4.274, 8.995, 20.311], [0.891, 3.937, 20.284], [4.39, 4.424, 15.334], [4.361, 7.672, 17.81], [9.594, 5.025, 21.926], [6.091, 2.497, 22.127], [7.841, 3.612, 22.409], [2.593, 7.751, 22.131], [2.652, 9.087, 18.129], [4.522, 2.671, 18.15], [2.593, 1.028, 23.521], [4.848, 1.775, 16.481], [0.843, 7.417, 23.942], [6.419, 2.913, 14.629], [9.45, 1.878, 12.42], [1.69, 7.159, 12.715], [2.845, 6.404, 14.371], [8.69, 5.543, 12.848], [4.315, 4.027, 20.234], [2.334, 5.115, 16.053], [9.463, 4.199, 18.124], [8.308, 2.346, 16.604], [1.037, 9.398, 12.666], [4.822, 7.462, 15.922], [6.938, 0.246, 15.185], [5.269, 6.458, 18.978], [2.047, 1.367, 12.489], [10.302, 4.016, 11.749], [8.516, 2.116, 9.986], [0.918, 3.916, 9.998], [9.014, 10.423, 15.817], [4.882, 10.1, 15.489], [7.508, 3.983, 11.57]]}, "structure_after_r2SCAN": {"cell_angstrom": [10.5, 10.5, 29.0], "elements": "O Si Si O Si Si O O O O O O O O Si Si O Si O O Si O Si O O O O O O O O O Si Si Si Si O Si O O O O O O O O O Si Si Si O O Si O Si Si Si O O Si O Si O O O O O O O O Si O O O O Hf O Hf Hf O O Hf O O Hf O O O O O O O O O Hf O O O O Hf Hf O Hf Hf Hf O O Hf O Hf O O Hf Hf Hf O Hf O Hf Hf O Hf O O O O O O O O O O O O Hf O O Hf O O Hf Hf O O La La Dy O La O Dy O O O O O O O O O La La La O", "tags": "00111101010010011110101010000111100000111001111110000100010111100000100121211221211121122222111212121221122221222221121211111112212111122221121211111111111111111111", "positions_angstrom": [[3.792, 8.636, 7.444], [7.759, 6.128, 5.711], [9.67, 1.148, 9.226], [4.712, 5.691, 12.133], [10.404, 8.825, 8.69], [10.43, 8.998, 11.55], [2.529, 9.743, 5.515], [4.075, 4.935, 9.599], [0.84, 8.974, 7.318], [9.65, 7.358, 8.72], [9.82, 1.981, 7.846], [0.315, 0.647, 5.826], [0.71, 8.925, 10.074], [5.934, 2.507, 5.42], [5.158, 8.145, 8.185], [10.238, 6.596, 15.455], [1.013, 6.662, 16.524], [3.247, 0.883, 8.897], [9.178, 5.526, 16.039], [5.305, 6.587, 7.803], [1.701, 0.136, 13.562], [7.894, 6.068, 7.322], [3.587, 5.162, 11.156], [7.062, 10.428, 5.374], [6.425, 3.237, 9.266], [6.581, 5.103, 5.262], [7.075, 1.338, 7.572], [5.059, 8.904, 5.137], [7.426, 7.683, 5.302], [5.189, 8.291, 9.766], [3.436, 8.167, 11.808], [6.252, 0.772, 10.072], [7.782, 3.554, 10.097], [0.003, 4.905, 5.85], [1.467, 10.311, 6.599], [2.9, 5.617, 5.644], [6.392, 8.9, 7.442], [5.436, 4.038, 5.728], [8.894, 3.333, 14.095], [3.017, 3.722, 11.772], [7.128, 1.357, 12.622], [0.161, 3.307, 5.696], [8.515, 2.015, 5.524], [2.137, 5.855, 10.992], [9.296, 10.091, 11.613], [0.419, 1.486, 10.147], [2.935, 2.099, 9.958], [5.993, 0.799, 11.674], [6.08, 1.714, 8.778], [7.073, 1.446, 5.954], [10.377, 5.223, 7.448], [4.625, 1.343, 8.152], [3.629, 8.592, 5.808], [8.77, 4.771, 9.424], [6.535, 8.962, 5.803], [9.963, 1.967, 6.226], [4.356, 5.309, 8.067], [2.936, 10.218, 14.464], [9.2, 5.596, 5.128], [3.205, 2.138, 11.6], [3.474, 10.154, 9.926], [4.305, 9.081, 10.902], [9.387, 10.118, 8.711], [1.372, 5.433, 5.176], [4.016, 4.548, 5.057], [2.956, 5.472, 7.269], [5.168, 4.098, 7.343], [2.117, 0.875, 7.673], [4.718, 1.802, 12.011], [3.246, 7.139, 5.236], [9.157, 5.873, 8.301], [5.377, 9.817, 11.938], [4.926, 7.155, 23.758], [1.474, 9.066, 20.009], [1.429, 9.969, 23.713], [6.692, 9.72, 19.526], [10.493, 1.176, 19.001], [1.428, 3.349, 22.223], [4.929, 8.601, 22.236], [8.556, 3.426, 20.157], [6.68, 4.764, 21.741], [3.055, 4.73, 19.51], [10.424, 8.909, 17.886], [8.351, 8.781, 20.131], [4.927, 3.348, 22.225], [0.32, 0.658, 14.248], [6.862, 3.319, 18.198], [6.68, 10.014, 21.751], [1.427, 4.715, 23.698], [8.426, 9.968, 23.712], [8.43, 4.716, 23.698], [3.178, 4.763, 21.742], [1.271, 3.425, 15.541], [3.397, 3.598, 17.89], [5.048, 5.996, 14.134], [8.425, 1.911, 23.754], [10.123, 7.461, 11.929], [8.425, 7.156, 23.756], [9.636, 8.015, 15.079], [6.677, 6.011, 23.328], [1.522, 7.665, 18.148], [4.926, 1.909, 23.756], [1.428, 8.603, 22.238], [3.387, 9.942, 19.648], [8.895, 2.269, 18.444], [3.178, 2.234, 21.941], [10.178, 7.488, 21.946], [8.428, 8.602, 22.237], [10.176, 10.015, 21.756], [6.891, 4.815, 19.613], [6.677, 7.488, 21.945], [3.177, 10.015, 21.754], [10.177, 6.01, 23.328], [10.176, 0.767, 23.337], [3.177, 6.01, 23.328], [1.199, 6.24, 19.508], [10.175, 4.931, 19.649], [1.428, 1.911, 23.753], [10.027, 9.896, 19.548], [6.677, 0.764, 23.335], [6.9, 5.301, 13.978], [9.915, 3.662, 15.8], [4.772, 0.802, 19.213], [0.347, 5.847, 14.14], [6.112, 9.074, 17.77], [7.994, 0.511, 18.901], [3.208, 6.251, 17.989], [10.177, 2.236, 21.942], [4.932, 9.967, 23.71], [8.508, 5.94, 19.529], [4.929, 4.714, 23.698], [4.839, 8.728, 20.122], [1.483, 3.69, 20.119], [4.674, 4.34, 15.102], [4.897, 7.464, 17.637], [10.178, 4.763, 21.74], [6.676, 2.235, 21.942], [8.426, 3.35, 22.224], [3.178, 7.489, 21.946], [3.221, 8.883, 17.929], [5.034, 2.472, 18.056], [3.178, 0.766, 23.336], [5.224, 1.691, 16.318], [1.428, 7.155, 23.757], [6.601, 2.945, 14.426], [9.591, 1.788, 12.372], [1.799, 7.112, 12.782], [3.055, 6.351, 14.371], [8.87, 5.523, 12.749], [4.876, 3.766, 20.059], [2.682, 4.888, 15.953], [10.081, 3.878, 17.969], [8.876, 2.025, 16.485], [1.167, 9.356, 12.633], [5.208, 7.406, 15.718], [7.176, -0.001, 15.011], [5.793, 6.158, 18.744], [2.115, 1.331, 12.462], [10.361, 3.937, 11.62], [8.535, 2.089, 9.984], [0.987, 3.894, 9.903], [9.208, 10.122, 15.72], [5.12, 9.991, 15.352], [7.533, 3.944, 11.59]]}, "notes_on_the_results": {"known_limit": "Where our DFT code holds a lanthanide's 4f shell in the core, it uses pslibrary's PAW files with an added f projector. That projector was set by agreement with VASP, so a repeat in VASP isn't wholly independent. "}, "run_times": ["melt and quench of 2 cells with the learned potential PET-MAD, 64 runs (164 atoms): 2,838 to 6,521 s each on 4 vCPUs (AMD EPYC, Intel Xeon).", "r²SCAN relaxation in our DFT code, 127 runs (164 atoms): 148 to 838 s each on 16 vCPUs (AMD EPYC, Intel Xeon).", "HSE06 single point in our DFT code, 4 runs (164 atoms): 502 to 893 s each on 16 vCPUs (AMD EPYC, Intel Xeon)."]}